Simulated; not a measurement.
{"what": "Modifying a surface, as before an etch: added F, on bare Ag(111)", "coverage": "9 F atoms in the cell, which is 10.4 per nm², or 3/4 for each (1×1) cell of the unreconstructed face", "series": "The coverage changes, through 1, 3, 4, 6, 9, 12, 18 and 24 in the cell.", "method": "Plane-wave PAW DFT in our DFT code, with a smooth cutoff centred on 570 eV, a shifted 4×4 mesh, a dipole correction, and Gaussian smearing of 0.2 eV, extrapolated to zero. Slabs and gases were relaxed in r²SCAN+rVV10. RPBE and rev-vdW-DF2 are single points on the r²SCAN+rVV10 structures and lattice, and of those only rev-vdW-DF2 has dispersion. The cell keeps the untreated lattice, so a modified layer can be strained. Energies have no zero-point, thermal or spin–orbit terms, and none is a barrier. Each slab's energy had a search for lower electronic states, spin-polarised ones included. Each gas is the lowest of a few shapes, in each functional's own lowest spin, which needn't be the measured ground state.", "starting_surface": "Ag₆₀, over 86.3 Å². The slab was cut from the bulk crystal, with 5 atomic layers. The lowest 2 are held at the bulk's places.", "search": "Basin hopping with short anneals, on the learned potentials PET-MAD-XS and PET-MAD-S (1.6), which have no spin, tried 10,382 structures, with the added atoms on the surface, in its bonds and beneath it. From the lowest, 400 more were tried on another learned potential. The lowest structures on like materials, at a lower coverage (repeated at other sites) and with other added elements were also tried here, first on a learned potential. The surface's own atoms could move, but none was added or lost. A structure didn't count if a molecule had come off, if two like added atoms had bonded, if one lay among the held atoms, or if it stood over 6 Å above the starting top. DFT calculated 21 of them and relaxed 14, with PET-MAD-S choosing the optimiser's steps. DFT ranked them without spin, apart from the few that had a search for lower states. The lowest in this cell needn't be the real surface's form, nor one that it can reach.", "known_errors": "This kind's check against measurements passed for structures, and missed for energies and levels. In r²SCAN+rVV10, 25 bond lengths of adatoms on metals, Si and Ge were off by a mean 1.3% (0.03 Å), and the commonest site was right in all 30 layers, though for I on Ni(100) the lowest structure was a rebuilt one, and not the measured overlayer. It overbound H, O, Cl and I on metals by a mean 12% of the bond to the free atom (0.41 eV in 14 cases, against a mark of 8%), and by 28% in the four with a halogen. On those 14, rev-vdW-DF2 erred by 12% and RPBE by 5%. They take the lowest calculated coverage, which can be below the measured one. In r²SCAN+rVV10, eight changes of a work function, ionisation energy or electron affinity were off by a mean 38% (0.51 eV, against a mark of 25%), and 11 of 12 measured signs were right. The largest error was 87% (2.6 eV), for O on diamond, where the search found a rebuilt layer that the real surface needn't have. Against nine measured enthalpies of reactions among main-group gases, the bare electronic energies were off by a mean 2% (0.16 eV) in r²SCAN+rVV10, 8% in RPBE, 5% in rev-vdW-DF2 and 2% in HSE06. Against four of tungsten's fluorides, which also lack spin–orbit coupling, r²SCAN+rVV10 overbound by a mean 7% (0.9 eV). Removal energies haven't been checked against measurements, and aren't etch rates. They can jump by several eV between coverages, with how well the hole heals. Of about 1,600 whose remaining atoms another calculation also reached, a fifth were over 10% lower with the rest in its lowest known form. RPBE's removal energies can be far below the others'. In one test each on Si, TiN and HfO₂, relaxing the slabs in RPBE at its own volume raised them by 1, 5 and 19% (up to 0.65 eV), which closed under a fifth of that difference. A second search, twice as hard and from another seed, ended over 0.05 eV a cell above or below the first in 3 of 78 plain overlayers, and in 33 of 76 rebuilt layers. Those 33 differed by a median 3% of the mean reaction energy (0.04 eV), and four by over 10%. On the same structures and one k-point, VASP differed from our DFT code by a mean 0.7% in both 173 reaction energies (0.01 eV) and 100 removal energies (0.03 eV). Lower structures can still have been missed. A rebuilt layer's shift of levels depends on the structure that its search ended in, which all the methods share. In 76 such layers a second search moved it by a mean 22% (0.24 eV) in r²SCAN+rVV10, and by up to 2 eV, with a change of sign. It moved 78 plain overlayers' shifts by a mean 4%, and seven of those by 0.05 to 0.5 eV. ", "lowest_structure_in_r²SCAN+rVV10": "Back bonds broken in the cell: 11. Added atoms that lie beneath a neighbour: 2. Atoms other than H, N, O, S and halogens that lie over 1.2 Å from the starting places that they best match: 2 Ag (up to 2.4 Å; 2 lifted by over 1.5 Å, and at most 2.2).", "reaction_energies_eV (negative is downhill)": [{"reaction": "1/2 F₂(g) → F(surface)", "mean_from_the_starting_surface": {"r²SCAN+rVV10": -2.62, "RPBE": -1.99, "rev-vdW-DF2": -2.27}, "methods_on_its_sign": "they agree", "mean_from_6_to_9_in_the_cell": {"r²SCAN+rVV10": -2.35, "RPBE": -1.84, "rev-vdW-DF2": -2.03}}, {"reaction": "F(g) → F(surface)", "mean_from_the_starting_surface": {"r²SCAN+rVV10": -3.48, "RPBE": -2.97, "rev-vdW-DF2": -3.45}, "methods_on_its_sign": "they agree"}, {"reaction": "HF(g) → F(surface) + 1/2 H₂(g)", "mean_from_the_starting_surface": {"r²SCAN+rVV10": 0.19, "RPBE": 0.71, "rev-vdW-DF2": 0.44}, "methods_on_its_sign": "they agree"}], "taking_off_an_atom": {"about": "The energy to take one atom of the surface into the gas, alone or with ligands from within 5 Å. PET-MAD-S ranked up to 12 unlike atoms that have enough within that reach, mostly with only their own and the nearest others, and DFT relaxed what the easiest of those left behind. That had no further search, so each value is an upper bound on its reaction's energy in this cell. A lone atom was taken from a modified site. Bonds and moves are net changes, since a like atom can drop into the hole. Only these products were tried.", "from_this_surface": [{"leaves_as": "Ag(g)", "its_unpaired_electrons_in_r²SCAN+rVV10": 1, "energy_eV": {"r²SCAN+rVV10": 3.44, "RPBE": 1.97, "rev-vdW-DF2": 2.98}, "methods_on_the_sign": "they agree", "bonds_cut": {"Ag–Ag": 3, "Ag–F": 4}, "net_bonds_gained_by_the_rest": {"Ag–F": 5, "Ag–Ag": -10}, "atoms_tried": 12, "largest_move_of_the_rest_Å": 2.72}], "from_the_starting_surface": [{"leaves_as": "Ag(g)", "its_unpaired_electrons_in_r²SCAN+rVV10": 1, "energy_eV": {"r²SCAN+rVV10": 3.88, "RPBE": 2.57, "rev-vdW-DF2": 3.41}, "methods_on_the_sign": "they agree", "bonds_cut": {"Ag–Ag": 9}, "atoms_tried": 1, "largest_move_of_the_rest_Å": 0.06}]}, "the_modified_layer": {"about": "All in r²SCAN+rVV10, as means over each group. For the surface's own atoms, two numbers are the values before and after the modification. Bonds are judged by distance. A back bond joins two of the starting surface's atoms, other than H and terminal groups, and counts as broken once it's 25% longer or another atom has gone into it. ICOHP (more negative for a stronger covalent bond, and not a bond energy) and the bond order ICOBI come from our DFT code's own, still provisional projection, and compare only between bonds of the same elements. Bader's charges are left out where their basins are in doubt. Löwdin's depend on the projection, and show only trends.", "added_atoms": [{"atoms": "5 F, bonded to 3 Ag", "height_over_those_Å": 1.07, "Bader_charge_e": -0.7, "Löwdin_charge_e": -0.67, "F–Ag": {"length_Å": 2.302, "range_Å": [2.17, 2.57], "ICOHP_eV": -0.86, "ICOBI": 0.12}}, {"atoms": "2 F, bonded to 4 Ag, with at least one of those over 0.6 Å above it", "height_over_those_Å": 0.82, "Bader_charge_e": -0.72, "Löwdin_charge_e": -0.68, "F–Ag": {"length_Å": 2.371, "range_Å": [2.28, 2.49], "ICOHP_eV": -0.62, "ICOBI": 0.08}}, {"atoms": "2 F, bonded to 4 Ag", "height_over_those_Å": 0.92, "Bader_charge_e": -0.7, "Löwdin_charge_e": -0.66, "F–Ag": {"length_Å": 2.352, "range_Å": [2.23, 2.53], "ICOHP_eV": -0.76, "ICOBI": 0.11}}], "lowest_and_highest_added_atom_over_the_starting_top_Å": [-0.74, 1.71], "mean_distance_to_the_nearest_like_added_atom_Å": {"F": 2.91}, "the_surface's_atoms": [{"atoms": "8 Ag, bonded to 1 F of the added atoms", "rise_Å": -0.01, "Bader_charge_e": [0.0, 0.21], "change_of_Löwdin_charge_e": 0.18, "back_bonds_an_atom": {"before": 10.9, "kept": 10.0, "broken": 0.9}, "kept_back_bonds": {"to": "Ag", "length_Å": [2.88, 2.877], "ICOHP_eV": [-0.61, -0.59], "ICOBI": [0.088, 0.09]}}, {"atoms": "6 Ag, bonded to 2 F of the added atoms", "rise_Å": 0.0, "Bader_charge_e": [-0.02, 0.4], "change_of_Löwdin_charge_e": 0.38, "back_bonds_an_atom": {"before": 9.0, "kept": 8.3, "broken": 0.7}, "kept_back_bonds": {"to": "Ag", "length_Å": [2.881, 2.902], "ICOHP_eV": [-0.62, -0.55], "ICOBI": [0.099, 0.089]}}, {"atoms": "1 Ag, bonded to 3 F of the added atoms", "rise_Å": -0.12, "Bader_charge_e": [-0.02, 0.4], "change_of_Löwdin_charge_e": 0.39, "back_bonds_an_atom": {"before": 9.0, "kept": 9.0}, "kept_back_bonds": {"to": "Ag", "length_Å": [2.881, 2.873], "ICOHP_eV": [-0.62, -0.55], "ICOBI": [0.099, 0.085]}}, {"atoms": "2 lifted Ag, bonded to 4 F of the added atoms", "rise_Å": 1.91, "Bader_charge_e": [-0.02, 0.78], "change_of_Löwdin_charge_e": 0.67, "back_bonds_an_atom": {"before": 9.0, "kept": 3.5, "broken": 5.5}, "kept_back_bonds": {"to": "Ag", "length_Å": [2.882, 3.144], "ICOHP_eV": [-0.67, -0.17], "ICOBI": [0.11, 0.025]}}], "broken_back_bonds_in_the_cell": 11}, "levels_eV": {"work_function_before_and_after": {"r²SCAN+rVV10": [4.5, 6.29], "RPBE": [4.26, 5.98], "rev-vdW-DF2": [4.74, 6.42]}, "its_change": {"r²SCAN+rVV10": 1.79, "RPBE": 1.72, "rev-vdW-DF2": 1.68}}, "other_structures": {"others_that_r²SCAN+rVV10_relaxed_to_within_0.01_to_0.2_eV_a_cell": 4, "some_with_other_sites_or_bonds (which needn't be the next lowest)": [{"r²SCAN+rVV10_energy_above_this_one_eV_a_cell": 0.06, "added_atoms": "5 F bonded to 4 Ag, with at least one of those over 0.6 Å above it; 2 F bonded to 4 Ag; 1 F bonded to 3 Ag; 1 F bonded to 3 Ag, with at least one of those over 0.6 Å above it. Broken bonds of the surface's own: 14. New ones: 1."}, {"r²SCAN+rVV10_energy_above_this_one_eV_a_cell": 0.21, "added_atoms": "4 F bonded to 4 Ag, with at least one of those over 0.6 Å above it; 3 F bonded to 3 Ag; 1 F bonded to 3 Ag, with at least one of those over 0.6 Å above it; 1 F bonded to 4 Ag. Broken bonds of the surface's own: 14."}]}, "structure": {"about": "Relaxed in r²SCAN+rVV10, in Cartesian Å, and without its 36 deepest atoms.", "cell": [[9.985, 0.0, 0.0], [-4.993, 8.648, 0.0], [0.0, 0.0, 29.0]], "added": ["F 6.20 4.09 13.11", "F 3.69 5.72 13.03", "F -2.24 7.56 13.02", "F 0.25 5.93 12.94", "F 5.00 8.51 12.91", "F 5.75 1.13 12.90", "F 0.01 2.91 12.78", "F 6.31 5.88 10.86", "F -0.91 4.50 10.65"], "others": ["Ag 5.91 6.37 13.58", "Ag -1.60 4.66 13.03", "Ag 4.26 4.20 11.49", "Ag 1.72 2.88 11.44", "Ag 4.12 1.40 11.43", "Ag 9.10 1.42 11.40", "Ag 1.76 5.68 11.39", "Ag 1.72 8.53 11.37", "Ag 1.70 0.02 11.35", "Ag 6.69 2.80 11.35", "Ag -0.79 7.18 11.34", "Ag 4.14 7.17 11.28", "Ag 3.33 2.88 9.15", "Ag 0.84 1.44 9.08", "Ag 5.83 1.43 9.07", "Ag 3.34 0.01 9.06", "Ag 5.81 4.29 9.06", "Ag 3.32 8.65 9.05", "Ag 0.84 7.18 9.05", "Ag 3.31 5.73 9.05", "Ag 8.30 2.84 9.05", "Ag 0.86 4.30 9.04", "Ag -1.73 5.83 8.99", "Ag -4.18 7.25 8.97"]}, "run_times": ["r²SCAN+rVV10 relaxation of the starting surface in our DFT code, with other functionals' single points (60 atoms): 1,035 s on 16 vCPUs (AMD EPYC).", "r²SCAN+rVV10 relaxations of a gas in our DFT code, with other functionals' single points, 5 runs (1 to 2 atoms): 29 to 1,851 s each on 8 vCPUs (AMD EPYC).", "relaxations with the treatment undone, on the learned potential PET-MAD-S (1.6): 17 s on 32 vCPUs (AMD EPYC 9755).", "r²SCAN+rVV10 relaxations of the surfaces that products leave behind, in our DFT code, with other functionals' single points, 2 runs (59 to 68 atoms): 580 to 1,066 s each on 32 vCPUs (AMD EPYC).", "basin hopping on the learned potentials PET-MAD-XS and PET-MAD-S (1.6), 2 runs (69 atoms): 1,216 to 1,480 s each on 16 vCPUs (AMD EPYC, Intel Xeon).", "random changes to structures, with no calculation, 2 runs: 6 to 7 s each on 4 vCPUs (AMD EPYC).", "relaxations with a learned potential, and not DFT, 5 runs (69 atoms): 1 to 39 s each on one shared H100.", "r²SCAN+rVV10 relaxations of a coverage's candidates in our DFT code, with other functionals' single points, 2 runs (69 atoms): 1,726 to 2,948 s each on 32 vCPUs (AMD EPYC, AMD EPYC 9755)."]}